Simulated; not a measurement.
{"formula": "CaAgMnCl6", "space_group": "P-31c", "property": "Bader charges", "method": {"name": "r²SCAN+U (U = 1.7 eV on Mn), with Bader's analysis of the density", "program": "our DFT code", "known_error": "In our tests on over 100 crystals, our DFT code's and VASP's mean charges of an element differed by 0.01 e in the median, and by about 0.3 e at most, in perchlorates, where our DFT code's match a calculation with all the electrons."}, "notes": ["A Bader charge is not an oxidation state: in a salt it's usually smaller, and in an alloy it also counts how the atoms share the space.", "Our own script averages the atoms' charges, and gives any maximum of the density on a bond between two like atoms of a non-metal or metalloid to those atoms.", "Electrons between the atoms, as in an electride, count as an atom's unless the density has a maximum there.", "The remaining notes are on the crystal's structure and ground state.", "r²SCAN+U can choose the wrong magnetic order, or give one to a crystal that really has none."], "caution": "The crystal's structure or ground state is in some doubt; see the notes after the results.", "values": {"mean_charges_e": {"Ag": 0.79, "Ca": 1.6, "Mn": 1.54, "Cl": -0.66}, "mean_basin_volumes_Å3": {"Ag": 18.3, "Ca": 13.2, "Mn": 10.2, "Cl": 29.1}}, "structure": {"cell": {"a": 6.565, "c": 11.606}, "sites": [["Ag", "2b", 0, 0, 0], ["Ca", "2c", "1/3", "2/3", 0.25], ["Mn", "2d", "2/3", "1/3", 0.25], ["Cl", "12i", 0.0325, 0.3561, 0.6274]], "relaxed_in": "r²SCAN+U (U = 1.7 eV on Mn)", "starting_structure": "a calculated one from the Alexandria database"}, "ground_state": {"method": "r²SCAN+U", "program": "our DFT code", "energy_above_hull_meV_per_atom": 33, "magnetic_order": "ferromagnetic"}, "notes_on_the_results": {"notes": ["The remaining notes are on the crystal's structure and ground state.", "The Mn ions lie on a symmetry axis and, by a rough count from the net moment, may have their d level partly filled. Uniform strains that split it led to no clearly lower state, but no run started from a Jahn–Teller distortion that alternates from ion to ion. So r²SCAN+U could have missed a gap that needs such a distortion, or an order of the orbitals or charges.", "The crystal comes out as a metal with its U, which suits insulators: a U favours moments, and an order of charges or orbitals that would open a gap can be missed."]}, "run_times": {"this_property": ["Our DFT code, r²SCAN+U single point with Bader charges (18 atoms, 320 k-points, spin-polarised): 1.7 min on 16 vCPUs (Intel Xeon)."]}}